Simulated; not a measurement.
{"formula": "BaAg2PdF6", "space_group": "C2/m", "property": "point defect", "of": {"defect": "interstitial Pd"}, "method": {"name": "r²SCAN supercell at one k-point, searched from several starting structures in PBEsol, corrected for its size, and set against HSE06's band edges", "program": "VASP 6.6.1, with our DFT code for the band edges and the permittivity, and pydefect 0.10.1 for the correction"}, "notes": ["Charges from +4 to 0 were calculated, in a supercell of 60 atoms whose images lie 9.9 Å apart. There, at one mean-value k-point, away from Γ, VASP relaxed twelve defect structures with PBEsol, and then, with r²SCAN, the best at each charge that the defect held. A relaxation stops, often at its first step in the second functional, once it is predicted to gain under 4 meV more in the first or 8 meV in the second, and that gain is counted. One that runs out of steps may have up to 50 meV left. The size correction (after Kumagai and Oba) uses a static permittivity of 6.7 to 9.4 by axis.", "Each charge's spin was chosen at a k-point that splits degenerate levels, and in PBEsol unless another came close there, so a higher one may be the true one. Only its likeliest places were calculated, so a lower one may have been missed. Only the nearest neighbours are listed, so longer bonds may be left out.", "The remaining notes are on the crystal's structure and ground state.", "r²SCAN puts Cu's and Ag's filled d levels too high, so such a compound's gap is typically 1 to 2 eV too narrow, and can close."], "caution": "Some of these results are doubtful; see the notes after them.", "values": {"stable_charges": null, "transition_levels": null, "formation_energy_with_fermi_level_at_valence_band_top_eV": null, "formation_energy_with_fermi_level_in_mid_gap_eV": null}, "structure": {"cell": {"a": 9.145, "b": 5.772, "c": 6.689, "beta": 114.13}, "sites": [["Ag", "4i", 0.213, 0, 0.6998], ["Ba", "2a", 0, 0, 0], ["Pd", "2d", 0, 0.5, 0.5], ["F", "4e", 0.25, 0.25, 0], ["F", "8j", 0.0815, 0.2552, 0.3659]], "relaxed_in": "r²SCAN", "starting_structure": "a calculated one from the Alexandria database"}, "ground_state": {"method": "r²SCAN", "program": "our DFT code", "energy_above_hull_meV_per_atom": 66, "magnetic_order": "none"}, "notes_on_the_results": {"notes": ["The band edges are HSE06's, by our DFT code, 3.3 eV apart. Aligned by the mean electrostatic potential, HSE06's valence-band top lies 0.98 eV below r²SCAN's, and its conduction-band bottom 0.90 eV above r²SCAN's, whose gap is 1.41 eV with the supercell's settings. Unless it is said below, a deep level stays put while those edges move, so its depth changes by that edge's shift.", "The defect's levels aren't settled, since at a charge of +4 and +3 the whole cell rearranged. Started from the same rearrangement, the perfect supercell gains nothing that matters in PBEsol, so the rearrangement is the defect's own, and reaches too far for this cell.", "The study goes on without counting those runs of the defect, so none of the numbers below is settled. That leaves no calculated state at a charge of +4 and +3, though one there may be stable. It may lie far lower, so any formation energy below may be far too high, and any charge beyond those that were calculated is a guess. As the Fermi level rises through the gap, the defect's charge goes from +2 to +1, then 0. (+2/+1) lies 0.86 eV above the valence-band top and 2.43 eV below the conduction-band bottom. (+1/0) lies 2.46 eV above the valence-band top and 0.83 eV below the conduction-band bottom.", "At a charge of +2, it has 4 F at 2.02 Å, and 4 F atoms have moved 0.7 to 0.8 Å towards it. At a charge of +1, with three unpaired electrons and 80% of the atoms' spin on two Pd, it has 4 F at 2.12 to 2.17 Å, and one Pd atom has moved 0.8 Å away from it. At a charge of 0, it has 6 F at 2.41 to 2.92 Å and 2 Ag at 2.64 to 2.80 Å.", "Formation energy, not settled: 2.30 eV with the Fermi level in mid-gap (−0.21 eV at the valence-band top and 3.11 eV at the conduction-band bottom), under the conditions of growth that favour the defect most, with a chemical potential, counted from the element at 0 K, of −0.36 eV for Pd, in equilibrium with solid AgF from our own calculations, solid Ag₂PdF₄ (structure by analogy) and solid Ag₅F₄ from our own calculations. Under the conditions that favour it least, it costs 0.05 eV more. Where the energy is below zero, the defect would form until it had moved the Fermi level. These energies put the crystal 66 meV per atom above its competing phases of other formulas, so it is taken as level with them, which narrows the chemical potentials' range or fixes them.", "At a charge of +4, +3 and +2 at least one starting structure didn't settle, or rearranged the whole cell, and is left out. Where Pd has a partly filled d or f shell, its levels are less sure, since r²SCAN misplaces such a shell. No run was made at a negative charge, since the search stops where PBEsol shows no level of the defect's own for more electrons, so such a state isn't ruled out."], "on_the_method": {"known_error": "This sort of defect wasn't checked systematically, but donors' levels deeper than 0.1 eV were 0.4 eV from measured ones on average, and anion vacancies' 0.6 eV; formation energies were 0.5 eV off for Schottky and Frenkel pairs, nearly all in halides, and a like calculation of neutral oxygen vacancies was 0.8 eV off."}}, "run_times": {"this_property": ["Our DFT code, r²SCAN single point (10 atoms, 60 k-points): 12 s on 4 vCPUs (Intel Xeon).", "Our DFT code, HSE06 single point with band energies (10 atoms, 60 k-points, bands at 3 k-points): 2.1 min on 16 vCPUs (Intel Xeon).", "Our DFT code, r²SCAN single point with band energies (10 atoms, 144 k-points, bands at 4 k-points): 13 s on 4 vCPUs (Intel Xeon).", "Our DFT code, r²SCAN DFPT Γ-point phonons, permittivity and Born charges with their ground state (10 atoms, 96 k-points, further k-points of its own for the field's response): 77 s on 16 vCPUs (Intel Xeon).", "pydefect, finite-size charge corrections, 13 runs: 2 to 4 s each on 4 vCPUs, summing to 31 s.", "Its runs, timed or not, include those on the perfect crystal, and any on an element, but not those behind its hull of competing phases."]}}